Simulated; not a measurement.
{"formula": "LiAgPuF6", "space_group": "P-31c", "property": "relaxed structure and formation energy", "method": {"name": "r²SCAN", "program": "dft", "known_error": "On compounds of Pa to Cm in our tests, with or without rVV10, it missed over 50 measured formation enthalpies by 0.07 to 0.08 eV per atom and 147 volumes by 2.2% on average."}, "notes": ["A learned potential took the relaxation's first steps, and DFT finished it. No distortion of lower symmetry was looked for, except any that an order of spins or orbitals brings, so the crystal may be unstable against one.", "The values with spin–orbit coupling rest on a further run, with no atom moved and the spins started along c. All the others leave it out. With Pa to Cm we haven't tested the coupling's effect on the formation energy against measurement, and it can differ much between functionals and between programs.", "The hull is built from a list of measured and predicted phases of these elements, in the same method. Most of those were relaxed by a learned potential and then loosely by DFT, which in a few left the potential's cell as it was.", "In our tests the cohesive energies of 22 transition metals missed by 0.4 eV per atom on average, and a compound carries its elements' errors in proportion.", "In our tests the cohesive energies of Th to Cm missed by up to 1 eV per atom.", "The density takes Pu's mass number as 244.", "The formation energy is relative to bcc Li, fcc Ag, distorted δ-Pu (not its usual form, antiferromagnetic in r²SCAN, unlike the real metal) and F₂ molecules.", "Our list of phases has no other structure of this formula, so none was compared.", "A partly filled 5f shell has several states in r²SCAN, and a calculation can end in one that is up to 0.1 eV per atom above the lowest, with another gap and another ranking of the magnetic orders.", "The moments on plutonium are the spins alone, without the orbital moment, which opposes the spin and is usually as large or larger. The real moments on plutonium, and their order, may be quite different, or they may vanish.", "Plutonium has no stable isotope, so this crystal is radioactive.", "r²SCAN can choose the wrong magnetic order, or give one to a crystal that really has none."], "caution": "Some of these results are doubtful; see the notes after them.", "values": {"formation_energy_eV_per_atom": -3.059, "energy_above_hull_meV_per_atom": 85, "cohesive_energy_eV_per_atom": 4.5, "band_gap_eV": 1.23, "gap_is_direct": false, "least_direct_gap_eV": 1.24, "density_g_per_cm3": 5.87, "volume_Å3_per_atom": 14.85, "magnetic_order": "ferromagnetic", "kind_of_order_is_decided_in_this_method": false, "net_moment_μB_per_formula_unit": 4.0, "formation_energy_with_spin_orbit_eV_per_atom": -3.071, "band_gap_with_spin_orbit_eV": 1.14, "dimensions_of_bonding": 3, "is_polar": false, "nearest_neighbours_Å": {"Li–F": 2.04, "Pu–F": 2.17, "Ag–F": 2.44}, "neighbours": {"Li": "6 F at 2.04 Å [LiF₆ octahedron, angles 82 to 94°]", "Ag": "6 F at 2.44 Å [AgF₆ octahedron]", "Pu": "6 F at 2.17 Å [PuF₆ octahedron, angles 77 to 97°]", "F": "1 Li at 2.04 Å, 1 Pu at 2.17 Å and 1 Ag at 2.44 Å"}, "shortest_distances_of_other_pairs_Å": {"Li–Pu": 3.23}, "lowest_mixture_of_other_formulas": [{"formula": "Ag2PuF6", "space_group": "P-62m", "share_of_atoms": 0.5, "formation_energy_eV_per_atom": -2.712, "structure_is_from": "our own calculations"}, {"formula": "Li2PuF6", "space_group": "P-31m", "share_of_atoms": 0.5, "formation_energy_eV_per_atom": -3.577, "structure_is_from": "OQMD"}], "energy_above_that_mixture_meV_per_atom": 85}, "structure": {"cell": {"a": 5.602, "c": 9.837}, "sites": [["Li", "2c", "1/3", "2/3", 0.25], ["Ag", "2b", 0, 0, 0], ["Pu", "2d", "2/3", "1/3", 0.25], ["F", "12i", 0.0174, 0.3706, 0.1385]], "relaxed_in": "r²SCAN", "before_relaxation": {"source": "a calculated one from the Alexandria database", "space_group": "P-31c", "cell": {"a": 5.642, "c": 10.312}, "sites": [["Li", "2c", "1/3", "2/3", 0.25], ["Ag", "2b", 0, 0, 0], ["Pu", "2d", "2/3", "1/3", 0.25], ["F", "12i", 0.0092, 0.365, 0.1406]]}}, "notes_on_the_results": {"notes": ["The lowest orders that were compared lie within 1 meV per magnetic atom of each other, so in this method the crystal would order only below about 10 K, if at all, unless other pairs of spins couple more strongly.", "Through its 6 F, Li shares edges with 3 Pu, and corners with 6 Ag. Through its 6 F, Ag shares corners with 6 Li and 6 Pu. Through its 6 F, Pu shares edges with 3 Li, and corners with 6 Ag.", "The magnetic order is undecided, since the lowest states are too close to rank with confidence.", "The gap depends on the order: in r²SCAN and on the same k-points, another state, with opposed spins and no net moment, has a gap that is 0.09 eV wider.", "A distortion to a lower symmetry strains the crystal by up to 1.6% and shifts atoms by up to 0.05 Å, which is averaged out in the structure that is given.", "The band gap is indirect, from a point near k = (0.58, −0.16, 0.02) to Γ. Both edges of the gap belong to the majority spin. The least direct gap within one spin lies at M. r²SCAN puts the filled 5f levels of plutonium too high and the empty ones too low, so the real gap may be much wider than r²SCAN's, as it was by 1.5 to 2 eV in our tests of three dioxides. Here k is in the reciprocal axes of the conventional cell."]}, "run_times": {"relaxation_and_ground_state": ["The learned potential PET-OMat, first guess at the structure, which DFT may not use (18 atoms): 9 s on 4 vCPUs (AMD EPYC).", "r²SCAN single point, 4 runs (18 atoms, spin-polarised): from 37 s to 1.9 min (both of those: 48 k-points, light settings) on 4 vCPUs (Intel Xeon), summing to 4.7 min.", "r²SCAN single point, 18 runs (spin-polarised): from 22 s (18 atoms, 144 k-points, light settings) to 5.0 min (36 atoms, 72 k-points) on 16 vCPUs (Intel Xeon), summing to 28 min.", "r²SCAN relaxation, 3 runs (spin-polarised): from 37 s (18 atoms, 48 k-points, 2 steps) to 8.8 min (36 atoms, 16 k-points, 14 steps) on 16 vCPUs (Intel Xeon), summing to 12 min.", "r²SCAN single point with band energies, 3 runs (18 atoms, spin-polarised): from 24 s (24 k-points, bands at 17 k-points) to 77 s (160 k-points, bands at 75 k-points) on 16 vCPUs (Intel Xeon), summing to 2.6 min.", "r²SCAN+SOC single point with band energies (18 atoms, 24 k-points, bands at 17 k-points): 1.9 min on 16 vCPUs (Intel Xeon).", "Together these used 12 vCPU-hours."]}}